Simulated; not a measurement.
{"series": "A film of a polar (Pca2₁) fluorite-type crystal (001), 8 cation planes thick, at the polar bulk's lattice, between N-ended ZrN(111) electrodes", "what_changes": "the film", "about": "These values are gathered from the members' own records, and the series may have further members that aren't given here. A pair of members is compared in the methods that have both. The methods disagree on it if two put it in opposite orders, each by more than any stated margin, and it's otherwise too close to tell if one is within that margin. Signs are counted likewise. A percentage is null where the mean size is within the margin. Agreement between methods doesn't show that they're right.", "quantities": [{"quantity": "the electron barrier at the top electrode, with the polarisation pointing towards it, with HSE06's band edges, in eV", "methods_and_checks": ["Each is a shorted, periodic stack at 0 K, relaxed in r²SCAN+rVV10 in VASP from one domain, with interfaces that the learned potential PET-MAD proposed. The other methods are single points on that structure. The electrodes are strained onto the film, by amounts and in cells that can differ between members. An alloy is one ordered arrangement. A stack with an electrode of pure Fe, Co or Ni has collinear spin, and any other has no spin, even if it's magnetic. A barrier is the distance from the Fermi level to the film's band edge, extrapolated to its outermost cations along the straight line of the electrostatic potential at its middle's atoms, whose slope is the field. In a polar (001) fluorite that line is fitted with a tail from each face, which falls to 31% a plane, so its field is the one that the middle would have without the faces' distortions. The values with HSE06's edges are r²SCAN+rVV10's, moved by HSE06's shift of the edge in the film's bulk, so for one bulk their changes are r²SCAN+rVV10's own. These ideal interfaces miss our marks against measured ones, which are rough, oxidised and full of defects. Our 52 barriers with HSE06's edges are a mean of 0.6 eV (28%) off, counting three that we couldn't calculate as wholly wrong, and their changes between electrodes 0.47 eV (94%), with 71% of signs right. In GaN the Fermi level always came out too near the valence band, by up to 1.2 eV. In our own tests, HSE06 in the whole stack differed from its edges alone by a mean of 0.15 eV, and by up to 0.7 (25%). An electrode twice as thick moved two stacks' barriers by up to 0.07 eV (3%), and Quantum ESPRESSO matched VASP's PBEsol barriers to a mean of 0.01 eV (under 1%). Faces of nearly the same energy can have very different barriers, and the search can miss a lower one. Between HfO₂, Hf₀.₅Zr₀.₅O₂ and ZrO₂ on one electrode, beyond the usual shift between those films, 30% of the barriers differed by over 0.25 eV (14% of their mean), and the worst by 2.5 eV, which can reverse the change on switching. So such a difference may come from the face that was found, and not from the film or electrode."], "members": [{"member": "HfO₂", "note": "Its cell has 52 Å², with an electrode strained by up to 7%. The film is reconstructed at the face that the polarisation points away from, which can move a barrier by several tenths of an eV. It has doubts on a distorted electrode.", "HSE06's edges on r²SCAN+rVV10's line-up": 4.42}, {"member": "Hf₀.₅Zr₀.₅O₂", "note": "Its cell has 79 Å², with an electrode strained by up to 7%. The film is reconstructed at both faces, which can move a barrier by several tenths of an eV. It has doubts on a distorted electrode.", "HSE06's edges on r²SCAN+rVV10's line-up": 1.59}, {"member": "ZrO₂", "note": "Its cell has 80 Å², with an electrode strained by up to 6%. The film is reconstructed at both faces, which can move a barrier by several tenths of an eV. It has doubts on a distorted electrode. ", "HSE06's edges on r²SCAN+rVV10's line-up": 1.81}]}, {"quantity": "the electron barrier at the top electrode, with the polarisation pointing towards it, in eV", "methods_and_checks": ["Each is a shorted, periodic stack at 0 K, relaxed in r²SCAN+rVV10 in VASP from one domain, with interfaces that the learned potential PET-MAD proposed. The other methods are single points on that structure. The electrodes are strained onto the film, by amounts and in cells that can differ between members. An alloy is one ordered arrangement. A stack with an electrode of pure Fe, Co or Ni has collinear spin, and any other has no spin, even if it's magnetic. A barrier is the distance from the Fermi level to the film's band edge, extrapolated to its outermost cations along the straight line of the electrostatic potential at its middle's atoms, whose slope is the field. In a polar (001) fluorite that line is fitted with a tail from each face, which falls to 31% a plane, so its field is the one that the middle would have without the faces' distortions. These ideal interfaces miss our marks against measured ones, which are rough, oxidised and full of defects. Our 52 barriers with HSE06's edges are a mean of 0.6 eV (28%) off, counting three that we couldn't calculate as wholly wrong, and their changes between electrodes 0.47 eV (94%), with 71% of signs right. In GaN the Fermi level always came out too near the valence band, by up to 1.2 eV. In our own tests, HSE06 in the whole stack differed from its edges alone by a mean of 0.15 eV, and by up to 0.7 (25%). An electrode twice as thick moved two stacks' barriers by up to 0.07 eV (3%), and Quantum ESPRESSO matched VASP's PBEsol barriers to a mean of 0.01 eV (under 1%). Faces of nearly the same energy can have very different barriers, and the search can miss a lower one. Between HfO₂, Hf₀.₅Zr₀.₅O₂ and ZrO₂ on one electrode, beyond the usual shift between those films, 30% of the barriers differed by over 0.25 eV (14% of their mean), and the worst by 2.5 eV, which can reverse the change on switching. So such a difference may come from the face that was found, and not from the film or electrode."], "members": [{"member": "HfO₂", "note": "Its cell has 52 Å², with an electrode strained by up to 7%. The film is reconstructed at the face that the polarisation points away from, which can move a barrier by several tenths of an eV. It has doubts on a distorted electrode.", "r²SCAN+rVV10": 4.0, "PBEsol": 3.66, "LDA": 3.57, "RPBE": 3.78, "TASK": 4.58}, {"member": "Hf₀.₅Zr₀.₅O₂", "note": "Its cell has 79 Å², with an electrode strained by up to 7%. The film is reconstructed at both faces, which can move a barrier by several tenths of an eV. It has doubts on a distorted electrode.", "r²SCAN+rVV10": 1.17, "PBEsol": 1.07, "LDA": 1.04, "RPBE": 1.1, "TASK": 1.37}, {"member": "ZrO₂", "note": "Its cell has 80 Å², with an electrode strained by up to 6%. The film is reconstructed at both faces, which can move a barrier by several tenths of an eV. It has doubts on a distorted electrode. ", "r²SCAN+rVV10": 1.4, "PBEsol": 1.28, "LDA": 1.25, "RPBE": 1.29, "TASK": 1.62}], "agreement": {"margin": 0.05, "all methods": {"on_each_member's_sign": {"agree": 3, "disagree": 0}, "on_each_pair's_order": {"agree": 3, "disagree": 0}}, "PBEsol against r²SCAN+rVV10": {"on_each_member's_sign": {"agree": 3, "disagree": 0}, "on_each_pair's_order": {"agree": 3, "disagree": 0}, "mean_difference": -0.187, "mean_absolute_difference_as_percent_of_the_mean_size": 8.5, "mean_absolute_difference_in_changes_between_members_as_percent_of_their_mean_size": 8.5}, "LDA against r²SCAN+rVV10": {"on_each_member's_sign": {"agree": 3, "disagree": 0}, "on_each_pair's_order": {"agree": 3, "disagree": 0}, "mean_difference": -0.237, "mean_absolute_difference_as_percent_of_the_mean_size": 10.8, "mean_absolute_difference_in_changes_between_members_as_percent_of_their_mean_size": 10.6}, "RPBE against r²SCAN+rVV10": {"on_each_member's_sign": {"agree": 3, "disagree": 0}, "on_each_pair's_order": {"agree": 3, "disagree": 0}, "mean_difference": -0.133, "mean_absolute_difference_as_percent_of_the_mean_size": 6.1, "mean_absolute_difference_in_changes_between_members_as_percent_of_their_mean_size": 5.3}, "TASK against r²SCAN+rVV10": {"on_each_member's_sign": {"agree": 3, "disagree": 0}, "on_each_pair's_order": {"agree": 3, "disagree": 0}, "mean_difference": 0.333, "mean_absolute_difference_as_percent_of_the_mean_size": 15.2, "mean_absolute_difference_in_changes_between_members_as_percent_of_their_mean_size": 13.4}}}, {"quantity": "the electron barrier at the top electrode, with the polarisation pointing away from it, with HSE06's band edges, in eV", "methods_and_checks": ["Each is a shorted, periodic stack at 0 K, relaxed in r²SCAN+rVV10 in VASP from one domain, with interfaces that the learned potential PET-MAD proposed. The other methods are single points on that structure. The electrodes are strained onto the film, by amounts and in cells that can differ between members. An alloy is one ordered arrangement. A stack with an electrode of pure Fe, Co or Ni has collinear spin, and any other has no spin, even if it's magnetic. A barrier is the distance from the Fermi level to the film's band edge, extrapolated to its outermost cations along the straight line of the electrostatic potential at its middle's atoms, whose slope is the field. In a polar (001) fluorite that line is fitted with a tail from each face, which falls to 31% a plane, so its field is the one that the middle would have without the faces' distortions. The values with HSE06's edges are r²SCAN+rVV10's, moved by HSE06's shift of the edge in the film's bulk, so for one bulk their changes are r²SCAN+rVV10's own. These ideal interfaces miss our marks against measured ones, which are rough, oxidised and full of defects. Our 52 barriers with HSE06's edges are a mean of 0.6 eV (28%) off, counting three that we couldn't calculate as wholly wrong, and their changes between electrodes 0.47 eV (94%), with 71% of signs right. In GaN the Fermi level always came out too near the valence band, by up to 1.2 eV. In our own tests, HSE06 in the whole stack differed from its edges alone by a mean of 0.15 eV, and by up to 0.7 (25%). An electrode twice as thick moved two stacks' barriers by up to 0.07 eV (3%), and Quantum ESPRESSO matched VASP's PBEsol barriers to a mean of 0.01 eV (under 1%). Faces of nearly the same energy can have very different barriers, and the search can miss a lower one. Between HfO₂, Hf₀.₅Zr₀.₅O₂ and ZrO₂ on one electrode, beyond the usual shift between those films, 30% of the barriers differed by over 0.25 eV (14% of their mean), and the worst by 2.5 eV, which can reverse the change on switching. So such a difference may come from the face that was found, and not from the film or electrode."], "members": [{"member": "HfO₂", "note": "Its cell has 52 Å², with an electrode strained by up to 7%. The film is reconstructed at the face that the polarisation points away from, which can move a barrier by several tenths of an eV. It has doubts on a distorted electrode.", "HSE06's edges on r²SCAN+rVV10's line-up": 2.9}, {"member": "Hf₀.₅Zr₀.₅O₂", "note": "Its cell has 79 Å², with an electrode strained by up to 7%. The film is reconstructed at both faces, which can move a barrier by several tenths of an eV. It has doubts on a distorted electrode.", "HSE06's edges on r²SCAN+rVV10's line-up": 1.1}, {"member": "ZrO₂", "note": "Its cell has 80 Å², with an electrode strained by up to 6%. The film is reconstructed at both faces, which can move a barrier by several tenths of an eV. It has doubts on a distorted electrode. ", "HSE06's edges on r²SCAN+rVV10's line-up": 2.49}]}, {"quantity": "the electron barrier at the top electrode, with the polarisation pointing away from it, in eV", "methods_and_checks": ["Each is a shorted, periodic stack at 0 K, relaxed in r²SCAN+rVV10 in VASP from one domain, with interfaces that the learned potential PET-MAD proposed. The other methods are single points on that structure. The electrodes are strained onto the film, by amounts and in cells that can differ between members. An alloy is one ordered arrangement. A stack with an electrode of pure Fe, Co or Ni has collinear spin, and any other has no spin, even if it's magnetic. A barrier is the distance from the Fermi level to the film's band edge, extrapolated to its outermost cations along the straight line of the electrostatic potential at its middle's atoms, whose slope is the field. In a polar (001) fluorite that line is fitted with a tail from each face, which falls to 31% a plane, so its field is the one that the middle would have without the faces' distortions. These ideal interfaces miss our marks against measured ones, which are rough, oxidised and full of defects. Our 52 barriers with HSE06's edges are a mean of 0.6 eV (28%) off, counting three that we couldn't calculate as wholly wrong, and their changes between electrodes 0.47 eV (94%), with 71% of signs right. In GaN the Fermi level always came out too near the valence band, by up to 1.2 eV. In our own tests, HSE06 in the whole stack differed from its edges alone by a mean of 0.15 eV, and by up to 0.7 (25%). An electrode twice as thick moved two stacks' barriers by up to 0.07 eV (3%), and Quantum ESPRESSO matched VASP's PBEsol barriers to a mean of 0.01 eV (under 1%). Faces of nearly the same energy can have very different barriers, and the search can miss a lower one. Between HfO₂, Hf₀.₅Zr₀.₅O₂ and ZrO₂ on one electrode, beyond the usual shift between those films, 30% of the barriers differed by over 0.25 eV (14% of their mean), and the worst by 2.5 eV, which can reverse the change on switching. So such a difference may come from the face that was found, and not from the film or electrode."], "members": [{"member": "HfO₂", "note": "Its cell has 52 Å², with an electrode strained by up to 7%. The film is reconstructed at the face that the polarisation points away from, which can move a barrier by several tenths of an eV. It has doubts on a distorted electrode.", "r²SCAN+rVV10": 2.48, "PBEsol": 2.23, "LDA": 2.16, "RPBE": 2.32, "TASK": 2.94}, {"member": "Hf₀.₅Zr₀.₅O₂", "note": "Its cell has 79 Å², with an electrode strained by up to 7%. The film is reconstructed at both faces, which can move a barrier by several tenths of an eV. It has doubts on a distorted electrode.", "r²SCAN+rVV10": 0.68, "PBEsol": 0.6, "LDA": 0.55, "RPBE": 0.6, "TASK": 0.86}, {"member": "ZrO₂", "note": "Its cell has 80 Å², with an electrode strained by up to 6%. The film is reconstructed at both faces, which can move a barrier by several tenths of an eV. It has doubts on a distorted electrode. ", "r²SCAN+rVV10": 2.08, "PBEsol": 1.86, "LDA": 1.84, "RPBE": 1.87, "TASK": 2.38}], "agreement": {"margin": 0.05, "all methods": {"on_each_member's_sign": {"agree": 3, "disagree": 0}, "on_each_pair's_order": {"agree": 3, "disagree": 0}}, "PBEsol against r²SCAN+rVV10": {"on_each_member's_sign": {"agree": 3, "disagree": 0}, "on_each_pair's_order": {"agree": 3, "disagree": 0}, "mean_difference": -0.183, "mean_absolute_difference_as_percent_of_the_mean_size": 10.5, "mean_absolute_difference_in_changes_between_members_as_percent_of_their_mean_size": 9.4}, "LDA against r²SCAN+rVV10": {"on_each_member's_sign": {"agree": 3, "disagree": 0}, "on_each_pair's_order": {"agree": 3, "disagree": 0}, "mean_difference": -0.23, "mean_absolute_difference_as_percent_of_the_mean_size": 13.2, "mean_absolute_difference_in_changes_between_members_as_percent_of_their_mean_size": 10.6}, "RPBE against r²SCAN+rVV10": {"on_each_member's_sign": {"agree": 3, "disagree": 0}, "on_each_pair's_order": {"agree": 3, "disagree": 0}, "mean_difference": -0.15, "mean_absolute_difference_as_percent_of_the_mean_size": 8.6, "mean_absolute_difference_in_changes_between_members_as_percent_of_their_mean_size": 7.2}, "TASK against r²SCAN+rVV10": {"on_each_member's_sign": {"agree": 3, "disagree": 0}, "on_each_pair's_order": {"agree": 3, "disagree": 0}, "mean_difference": 0.313, "mean_absolute_difference_as_percent_of_the_mean_size": 17.9, "mean_absolute_difference_in_changes_between_members_as_percent_of_their_mean_size": 15.6}}}, {"quantity": "the upward polarisation in the film's middle, as a share of the bulk's at the same strain, after relaxing from the upward state", "methods_and_checks": ["Each is a shorted, periodic stack at 0 K, relaxed in r²SCAN+rVV10 in VASP from one domain, with interfaces that the learned potential PET-MAD proposed. The other methods are single points on that structure. The electrodes are strained onto the film, by amounts and in cells that can differ between members. An alloy is one ordered arrangement. A stack with an electrode of pure Fe, Co or Ni has collinear spin, and any other has no spin, even if it's magnetic. The barriers' changes on switching also miss our mark. Eight are a mean of 0.7 eV (130%) from measured ones, which is worse than guessing no change. SrRuO₃'s screening length on BaTiO₃ is 2.1 and 3.4 times two measured ones. An electrode twice as thick moved two stacks' changes by 0.05 eV (14 and 10%). Faces of nearly the same energy can have very different barriers, and the search can miss a lower one. Between HfO₂, Hf₀.₅Zr₀.₅O₂ and ZrO₂ on one electrode, beyond the usual shift between those films, 30% of the barriers differed by over 0.25 eV (14% of their mean), and the worst by 2.5 eV, which can reverse the change on switching. So such a difference may come from the face that was found, and not from the film or electrode."], "members": [{"member": "HfO₂", "note": "Its cell has 52 Å², with an electrode strained by up to 7%. The film is reconstructed at the face that the polarisation points away from, which can move a barrier by several tenths of an eV. It has doubts on a distorted electrode.", "r²SCAN+rVV10": 1.22}, {"member": "Hf₀.₅Zr₀.₅O₂", "note": "Its cell has 79 Å², with an electrode strained by up to 7%. The film is reconstructed at both faces, which can move a barrier by several tenths of an eV. It has doubts on a distorted electrode.", "r²SCAN+rVV10": 1.09}, {"member": "ZrO₂", "note": "Its cell has 80 Å², with an electrode strained by up to 6%. The film is reconstructed at both faces, which can move a barrier by several tenths of an eV. It has doubts on a distorted electrode. ", "r²SCAN+rVV10": 0.85}]}, {"quantity": "the top electrode's electron barrier with the polarisation pointing away from it, less that with it pointing towards it, in eV", "methods_and_checks": ["Each is a shorted, periodic stack at 0 K, relaxed in r²SCAN+rVV10 in VASP from one domain, with interfaces that the learned potential PET-MAD proposed. The other methods are single points on that structure. The electrodes are strained onto the film, by amounts and in cells that can differ between members. An alloy is one ordered arrangement. A stack with an electrode of pure Fe, Co or Ni has collinear spin, and any other has no spin, even if it's magnetic. A barrier is the distance from the Fermi level to the film's band edge, extrapolated to its outermost cations along the straight line of the electrostatic potential at its middle's atoms, whose slope is the field. In a polar (001) fluorite that line is fitted with a tail from each face, which falls to 31% a plane, so its field is the one that the middle would have without the faces' distortions. A cubic electrode on a perovskite starts from one registry in both polarities, and otherwise each polarity has its own lowest interfaces. A change in their bonding can outweigh the imperfect screening, and reverse the sign. The barriers' changes on switching also miss our mark. Eight are a mean of 0.7 eV (130%) from measured ones, which is worse than guessing no change. SrRuO₃'s screening length on BaTiO₃ is 2.1 and 3.4 times two measured ones. An electrode twice as thick moved two stacks' changes by 0.05 eV (14 and 10%). Faces of nearly the same energy can have very different barriers, and the search can miss a lower one. Between HfO₂, Hf₀.₅Zr₀.₅O₂ and ZrO₂ on one electrode, beyond the usual shift between those films, 30% of the barriers differed by over 0.25 eV (14% of their mean), and the worst by 2.5 eV, which can reverse the change on switching. So such a difference may come from the face that was found, and not from the film or electrode."], "members": [{"member": "HfO₂", "note": "Its cell has 52 Å², with an electrode strained by up to 7%. The film is reconstructed at the face that the polarisation points away from, which can move a barrier by several tenths of an eV. It has doubts on a distorted electrode.", "r²SCAN+rVV10": -1.52, "PBEsol": -1.43, "LDA": -1.41, "RPBE": -1.46, "TASK": -1.64}, {"member": "Hf₀.₅Zr₀.₅O₂", "note": "Its cell has 79 Å², with an electrode strained by up to 7%. The film is reconstructed at both faces, which can move a barrier by several tenths of an eV. It has doubts on a distorted electrode.", "r²SCAN+rVV10": -0.49, "PBEsol": -0.47, "LDA": -0.48, "RPBE": -0.5, "TASK": -0.51}, {"member": "ZrO₂", "note": "Its cell has 80 Å², with an electrode strained by up to 6%. The film is reconstructed at both faces, which can move a barrier by several tenths of an eV. It has doubts on a distorted electrode. ", "r²SCAN+rVV10": 0.68, "PBEsol": 0.58, "LDA": 0.59, "RPBE": 0.58, "TASK": 0.76}], "agreement": {"margin": 0.05, "all methods": {"on_each_member's_sign": {"agree": 3, "disagree": 0}, "on_each_pair's_order": {"agree": 3, "disagree": 0}}, "PBEsol against r²SCAN+rVV10": {"on_each_member's_sign": {"agree": 3, "disagree": 0}, "on_each_pair's_order": {"agree": 3, "disagree": 0}, "mean_difference": 0.00333, "mean_absolute_difference_as_percent_of_the_mean_size": 7.8, "mean_absolute_difference_in_changes_between_members_as_percent_of_their_mean_size": 8.6}, "LDA against r²SCAN+rVV10": {"on_each_member's_sign": {"agree": 3, "disagree": 0}, "on_each_pair's_order": {"agree": 3, "disagree": 0}, "mean_difference": 0.01, "mean_absolute_difference_as_percent_of_the_mean_size": 7.8, "mean_absolute_difference_in_changes_between_members_as_percent_of_their_mean_size": 9.1}, "RPBE against r²SCAN+rVV10": {"on_each_member's_sign": {"agree": 3, "disagree": 0}, "on_each_pair's_order": {"agree": 3, "disagree": 0}, "mean_difference": -0.0167, "mean_absolute_difference_as_percent_of_the_mean_size": 6.3, "mean_absolute_difference_in_changes_between_members_as_percent_of_their_mean_size": 7.3}, "TASK against r²SCAN+rVV10": {"on_each_member's_sign": {"agree": 3, "disagree": 0}, "on_each_pair's_order": {"agree": 3, "disagree": 0}, "mean_difference": -0.02, "mean_absolute_difference_as_percent_of_the_mean_size": 8.2, "mean_absolute_difference_in_changes_between_members_as_percent_of_their_mean_size": 9.1}}}, {"quantity": "the top electrode's effective screening length, in Å", "methods_and_checks": ["Each is a shorted, periodic stack at 0 K, relaxed in r²SCAN+rVV10 in VASP from one domain, with interfaces that the learned potential PET-MAD proposed. The other methods are single points on that structure. The electrodes are strained onto the film, by amounts and in cells that can differ between members. An alloy is one ordered arrangement. A stack with an electrode of pure Fe, Co or Ni has collinear spin, and any other has no spin, even if it's magnetic. A barrier is the distance from the Fermi level to the film's band edge, extrapolated to its outermost cations along the straight line of the electrostatic potential at its middle's atoms, whose slope is the field. In a polar (001) fluorite that line is fitted with a tail from each face, which falls to 31% a plane, so its field is the one that the middle would have without the faces' distortions. The effective screening length is ε₀ times the barrier's change on switching, over the displacement field's. A cubic electrode on a perovskite starts from one registry in both polarities, and otherwise each polarity has its own lowest interfaces. A change in their bonding can outweigh the imperfect screening, and reverse the sign. The barriers' changes on switching also miss our mark. Eight are a mean of 0.7 eV (130%) from measured ones, which is worse than guessing no change. SrRuO₃'s screening length on BaTiO₃ is 2.1 and 3.4 times two measured ones. An electrode twice as thick moved two stacks' changes by 0.05 eV (14 and 10%). Faces of nearly the same energy can have very different barriers, and the search can miss a lower one. Between HfO₂, Hf₀.₅Zr₀.₅O₂ and ZrO₂ on one electrode, beyond the usual shift between those films, 30% of the barriers differed by over 0.25 eV (14% of their mean), and the worst by 2.5 eV, which can reverse the change on switching. So such a difference may come from the face that was found, and not from the film or electrode."], "members": [{"member": "HfO₂", "note": "Its cell has 52 Å², with an electrode strained by up to 7%. The film is reconstructed at the face that the polarisation points away from, which can move a barrier by several tenths of an eV. It has doubts on a distorted electrode.", "r²SCAN+rVV10": -0.095}, {"member": "Hf₀.₅Zr₀.₅O₂", "note": "Its cell has 79 Å², with an electrode strained by up to 7%. The film is reconstructed at both faces, which can move a barrier by several tenths of an eV. It has doubts on a distorted electrode.", "r²SCAN+rVV10": -0.036}, {"member": "ZrO₂", "note": "Its cell has 80 Å², with an electrode strained by up to 6%. The film is reconstructed at both faces, which can move a barrier by several tenths of an eV. It has doubts on a distorted electrode. ", "r²SCAN+rVV10": 0.068}]}, {"quantity": "the field along the polarisation, in MV/cm", "methods_and_checks": ["Each is a shorted, periodic stack at 0 K, relaxed in r²SCAN+rVV10 in VASP from one domain, with interfaces that the learned potential PET-MAD proposed. The other methods are single points on that structure. The electrodes are strained onto the film, by amounts and in cells that can differ between members. An alloy is one ordered arrangement. A stack with an electrode of pure Fe, Co or Ni has collinear spin, and any other has no spin, even if it's magnetic. A barrier is the distance from the Fermi level to the film's band edge, extrapolated to its outermost cations along the straight line of the electrostatic potential at its middle's atoms, whose slope is the field. In a polar (001) fluorite that line is fitted with a tail from each face, which falls to 31% a plane, so its field is the one that the middle would have without the faces' distortions. A cubic electrode on a perovskite starts from one registry in both polarities, and otherwise each polarity has its own lowest interfaces. A change in their bonding can outweigh the imperfect screening, and reverse the sign. The barriers' changes on switching also miss our mark. Eight are a mean of 0.7 eV (130%) from measured ones, which is worse than guessing no change. SrRuO₃'s screening length on BaTiO₃ is 2.1 and 3.4 times two measured ones. An electrode twice as thick moved two stacks' changes by 0.05 eV (14 and 10%). Faces of nearly the same energy can have very different barriers, and the search can miss a lower one. Between HfO₂, Hf₀.₅Zr₀.₅O₂ and ZrO₂ on one electrode, beyond the usual shift between those films, 30% of the barriers differed by over 0.25 eV (14% of their mean), and the worst by 2.5 eV, which can reverse the change on switching. So such a difference may come from the face that was found, and not from the film or electrode."], "members": [{"member": "HfO₂", "note": "Its cell has 52 Å², with an electrode strained by up to 7%. The film is reconstructed at the face that the polarisation points away from, which can move a barrier by several tenths of an eV. It has doubts on a distorted electrode.", "r²SCAN+rVV10": 8.69, "PBEsol": 8.21, "LDA": 8.07, "RPBE": 8.37, "TASK": 9.38}, {"member": "Hf₀.₅Zr₀.₅O₂", "note": "Its cell has 79 Å², with an electrode strained by up to 7%. The film is reconstructed at both faces, which can move a barrier by several tenths of an eV. It has doubts on a distorted electrode.", "r²SCAN+rVV10": 2.78, "PBEsol": 2.63, "LDA": 2.74, "RPBE": 2.81, "TASK": 2.86}, {"member": "ZrO₂", "note": "Its cell has 80 Å², with an electrode strained by up to 6%. The film is reconstructed at both faces, which can move a barrier by several tenths of an eV. It has doubts on a distorted electrode. ", "r²SCAN+rVV10": -3.78, "PBEsol": -3.23, "LDA": -3.25, "RPBE": -3.21, "TASK": -4.23}], "agreement": {"margin": 0.3, "all methods": {"on_each_member's_sign": {"agree": 3, "disagree": 0}, "on_each_pair's_order": {"agree": 3, "disagree": 0}}, "PBEsol against r²SCAN+rVV10": {"on_each_member's_sign": {"agree": 3, "disagree": 0}, "on_each_pair's_order": {"agree": 3, "disagree": 0}, "mean_difference": -0.0267, "mean_absolute_difference_as_percent_of_the_mean_size": 7.7, "mean_absolute_difference_in_changes_between_members_as_percent_of_their_mean_size": 8.3}, "LDA against r²SCAN+rVV10": {"on_each_member's_sign": {"agree": 3, "disagree": 0}, "on_each_pair's_order": {"agree": 3, "disagree": 0}, "mean_difference": -0.0433, "mean_absolute_difference_as_percent_of_the_mean_size": 7.8, "mean_absolute_difference_in_changes_between_members_as_percent_of_their_mean_size": 9.2}, "RPBE against r²SCAN+rVV10": {"on_each_member's_sign": {"agree": 3, "disagree": 0}, "on_each_pair's_order": {"agree": 3, "disagree": 0}, "mean_difference": 0.0933, "mean_absolute_difference_as_percent_of_the_mean_size": 6.0, "mean_absolute_difference_in_changes_between_members_as_percent_of_their_mean_size": 7.1}, "TASK against r²SCAN+rVV10": {"on_each_member's_sign": {"agree": 3, "disagree": 0}, "on_each_pair's_order": {"agree": 3, "disagree": 0}, "mean_difference": 0.107, "mean_absolute_difference_as_percent_of_the_mean_size": 8.0, "mean_absolute_difference_in_changes_between_members_as_percent_of_their_mean_size": 9.1}}}]}